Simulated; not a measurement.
{"formula": "BaLa2S4", "space_group": "Cmcm", "property": "band gap", "method": {"name": "HSE06, without phonons or spin–orbit coupling, but for the values that name the coupling", "program": "dft", "known_error": "In our tests on 150 semiconductors to which it gave 1 to 4 eV, HSE06 missed the measured gap by 0.3 eV on average, and was up to about 1 eV too narrow in ionic ones."}, "notes": ["Coordinates of k are in the reciprocal axes of the conventional cell."], "caution": "The crystal's structure or ground state is in some doubt; see the notes after the results.", "values": {"band_gap_eV": 2.43, "gap_type": "indirect", "valence_top_at": "Γ", "conduction_bottom_at": "zone-boundary point k = (0, 1, 0)", "least_direct_gap_eV": 2.53, "least_direct_gap_at": "zone-boundary point k = (0, 1, 0)", "band_gap_with_spin_orbit_eV": 2.43}, "structure": {"cell": {"a": 4.213, "b": 13.908, "c": 13.899}, "sites": [["Ba", "4c", 0, 0.1131, 0.25], ["La", "8f", 0, 0.3665, 0.0695], ["S", "4a", 0, 0, 0], ["S", "4c", 0, 0.4533, 0.25], ["S", "8f", 0, 0.2677, 0.6143]], "relaxed_in": "r²SCAN+rVV10", "starting_structure": "a calculated one from the Alexandria database"}, "ground_state": {"method": "r²SCAN+rVV10", "program": "dft", "energy_above_hull_meV_per_atom": 38, "band_gap_eV": 1.94, "magnetic_order": "none"}, "notes_on_the_results": {"notes": ["Spin–orbit coupling doesn't change the gap in r²SCAN on this structure, and so is taken not to change HSE06's.", "The remaining notes are on the crystal's structure and ground state.", "The crystal lies 38 meV per atom above another structure of this formula, one built by analogy with a form of BaNd₂S₄, in space group Pnma."]}, "run_times": {"this_property": ["HSE06 single point with band energies (14 atoms, 24 k-points, bands at 3 k-points): 19 s on 16 vCPUs (AMD EPYC).", "r²SCAN single point, 2 runs (14 atoms): 11 s (24 k-points) and 22 s (96 k-points) on 4 vCPUs (AMD EPYC).", "r²SCAN single point with band energies (14 atoms, 24 k-points, bands at 60 k-points): 11 s on 16 vCPUs (AMD EPYC).", "r²SCAN single point with band energies (14 atoms, 24 k-points, bands at 11 k-points): 17 s on 4 vCPUs (AMD EPYC).", "r²SCAN+SOC single point with band energies (14 atoms, 24 k-points, with a search for the band edges over many further k-points): 23 s on 16 vCPUs (AMD EPYC).", "Together these used 17 vCPU-minutes.", "Of these, the runs added for a study of the band edges with spin–orbit coupling (methods run: r²SCAN, r²SCAN+SOC) used 12 vCPU-minutes.", "A calculation may also rest on runs that weren't added for it."]}}